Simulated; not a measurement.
{"formula": "Y6SnS5", "space_group": "C2/m", "property": "orbital make-up of the electronic states", "method": {"name": "r²SCAN, with Löwdin's projections of the states", "program": "our DFT code", "known_error": "In our tests on 61 crystals, our DFT code and VASP agreed within 0.05 eV on a centre and 1 point on a share nine times in ten, but another choice of orbitals often changes a share by 10 to 60% of itself, and typically moves a centre by 0.1 eV, or by 0.3 for an early metal's d and 0.7 for a metal's p."}, "notes": ["Our DFT code projects the states on free atoms' orbitals, made orthogonal by Löwdin's method, and our own script averages over energy, so counts and shares are approximate.", "A shell's centre is the mean energy of the middle 80% of its filled states, over all its element's atoms, and its marks are the means around their 10% and 90% points. Its count includes its share of the bonds, so a formally empty shell has one too.", "Energies are from the Fermi level, and states are counted down to −17 eV. A shell may have gaps between its marks, so its centre is a mean and needn't be a level. Weight in a distant band can pull a mark far out, and the centre too.", "Densities of states are of both spins, and are converged to about 5%, except beside narrow peaks and in dips. Those at the Fermi level are averaged over about 0.1 eV, so beside a steep edge they take in its tail.", "The rest of the states lies in shells that aren't named, such as most elements' outer s, or in no orbital, as between the atoms. Most metals' empty p shells aren't projected on, so their neighbours' counts and shares take in part of that weight.", "The d shell of Y is wide enough to take in part of the neighbours' states, so its weight in the filled states and at the Fermi level can be too high.", "These states are calculated without spin–orbit coupling, which would split Sn 5p."], "structure": {"cell": {"a": 6.935, "b": 12.001, "c": 6.934, "beta": 109.5}, "sites": [["Y", "4i", 0.2589, 0, 0.7418], ["Y", "8j", 0.2408, 0.328, 0.7408], ["Sn", "2a", 0, 0, 0], ["S", "2d", 0, 0.5, 0.5], ["S", "4g", 0, 0.3327, 0], ["S", "4h", 0, 0.1632, 0.5]], "relaxed_in": "r²SCAN", "starting_structure": "a calculated one from the Alexandria database"}, "values": {"filled_shells": {"Y 4d": {"electrons_per_atom": 2.1, "centre_eV": null, "lower_mark_eV": null, "upper_mark_eV": -0.4}, "Sn 5s": {"electrons_per_atom": 1.3, "centre_eV": -7.86, "lower_mark_eV": -8.2, "upper_mark_eV": -5.7}, "Sn 5p": {"electrons_per_atom": 3.2, "centre_eV": -2.02, "lower_mark_eV": -4.0, "upper_mark_eV": -1.3}, "S 3p": {"electrons_per_atom": 4.7, "centre_eV": -5.36, "lower_mark_eV": -6.3, "upper_mark_eV": -4.5}}, "states_at_the_fermi_level_per_eV_per_atom": 0.36, "mean_states_per_eV_per_atom_in_ranges_from_the_fermi_level": {"−1.5 to 0 eV": 0.22, "−0.3 to 0 eV": 0.34, "0 to 0.3 eV": 0.41, "0 to 1.5 eV": 0.55}, "shares_at_the_fermi_level_percent": {"Y 4d": 80, "S 3p": 7, "Sn 5p": 5, "the rest": 8}, "states_at_the_fermi_level_per_eV_per_atom_of_its_element": {"Y 4d": 0.57, "Sn 5s": 0.003, "Sn 5p": 0.21, "S 3p": 0.062}}, "ground_state": {"method": "r²SCAN", "program": "our DFT code", "energy_above_hull_meV_per_atom": 41, "magnetic_order": "none"}, "notes_on_the_results": {"notes": ["Part of Y 4d lies far down, among the s bands, which pull its lower mark down to −10.4 eV, and can pull its centre too, which comes out at −3.78 eV, so neither is given as a value.", "Within 1.5 eV of the Fermi level the density of states, per eV and atom and averaged over about 0.1 eV, is highest (0.77) at the upper end of that range. Within 1.5 eV of the Fermi level it is lowest (0.099) at −1.40 eV."]}, "run_times": {"this_property": ["Our DFT code, r²SCAN single point with density of states (12 atoms, 6×6×6 k-mesh, 1,440-point k-mesh for the density of states): 35 s on 16 vCPUs (AMD EPYC)."]}}